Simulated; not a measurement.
{"formula": "C10H6Br6HgN2", "space_group": "C2/m", "property": "spin–orbit splittings at the band edges", "method": {"name": "r²SCAN with spin–orbit coupling", "program": "dft", "known_error": "In our tests on 11 semiconductors with no atom heavier than tellurium, r²SCAN's split-off energies were typically 5% under the measured ones (in Carrier and Wei, arXiv:cond-mat/0403409), while its gaps are usually too narrow, and its spin splittings have had only one test against measurement (Sakano et al., arXiv:1205.3005)."}, "notes": ["The bands, and so the gap, were made self-consistent with spin–orbit coupling, with no atom moved.", "The crystal has an inversion, which with time reversal keeps every level twofold, so no band's spins are split.", "Coordinates of k are in the reciprocal axes of the conventional cell.", "The remaining notes are on the crystal's structure and ground state.", "The gap in r²SCAN+rVV10 is typically 20 to 30% too narrow, by our tests."], "structure": {"cell": {"a": 20.134, "b": 20.606, "c": 3.912, "beta": 100.02}, "sites": [["Hg", "2a", 0, 0, 0], ["Hg", "2b", 0, 0.5, 0], ["C", "4g", 0, 0.2463, 0], ["C", "4i", 0.2503, 0, 0.88], ["C", "8j", 0.0537, 0.3488, 0.1653], ["C", "8j", 0.0548, 0.2815, 0.1687], ["C", "8j", 0.1548, 0.0563, 0.0324], ["C", "8j", 0.218, 0.0574, 0.9361], ["N", "4g", 0, 0.3809, 0], ["N", "4i", 0.1244, 0, 0.0737], ["H", "4g", 0, 0.1938, 0], ["H", "4i", 0.2987, 0, 0.7945], ["H", "8j", 0.0955, 0.3776, 0.2967], ["H", "8j", 0.1278, 0.1004, 0.0712], ["Br", "4h", 0, 0.0959, 0.5], ["Br", "4i", 0.3994, 0, 0.4221], ["Br", "8j", 0.1316, 0.2376, 0.406], ["Br", "8j", 0.2399, 0.3626, 0.1288]], "relaxed_in": "r²SCAN+rVV10", "starting_structure": "a measured one from the Crystallography Open Database"}, "values": {"r²SCAN_gap_without_the_coupling_eV": 2.81, "r²SCAN_gap_with_the_coupling_eV": 2.77, "valence_top_at": "zone-boundary point k = (0, 1, 0)", "conduction_bottom_at": "near k = (0.56, 0.03, −0.43)", "valence_spin_splitting_meV": 0, "valence_spin_splitting_coefficient_α_eV_Å": 0, "conduction_spin_splitting_meV": 0, "conduction_spin_splitting_coefficient_α_eV_Å": 0}, "ground_state": {"method": "r²SCAN+rVV10", "program": "dft", "energy_above_hull_meV_per_atom": 281, "magnetic_order": "none"}, "notes_on_the_results": {"notes": ["Without the coupling, neither edge is a threefold level that lies clear of the other bands, so no split-off energy is given.", "The remaining notes are on the crystal's structure and ground state.", "Its volume ends 6% smaller than in the measured structure from which it began. The calculation leaves out thermal and zero-point expansion.", "The crystal's relaxation began in space group P-1 with 50 atoms in the primitive cell, and ended within 0.03 Å of the higher symmetry of space group C2/m."]}, "run_times": {"this_property": ["r²SCAN single point, 2 runs (50 atoms): 13 s (12 k-points) and 20 s (56 k-points) on 16 vCPUs (AMD EPYC).", "r²SCAN single point with band energies, 2 runs (50 atoms, 12 k-points): 16 s (bands at 22 k-points) and 21 s (bands at 51 k-points) on 16 vCPUs (AMD EPYC).", "r²SCAN+SOC single point with band energies (50 atoms, 12 k-points, with a search for the band edges over many further k-points): 24 s on 16 vCPUs (AMD EPYC).", "Together these used 25 vCPU-minutes."]}}